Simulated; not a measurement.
{"material": "amorphous As₃₅Te₆₅", "nominal_atomic_percent": {"As": 35.0, "Te": 65.0}, "how_its_cells_were_made": "A learned potential (a NEP) cooled 6 melts of about 99 atoms (starting temperature 1200 K) at 0.7 K/ps, under 0.3 GPa, and another, PET-MAD, annealed them. VASP, in r²SCAN+rVV10 without spin, then relaxed each glass's atoms and volume at 0 K. The melts were cooled under a load, which was chosen to bring six trial glasses near their measured densities. So fast a quench leaves more disorder than a real glass has, and the composition may really crystallise or unmix.", "cell": "Number 2 of 6. One cell's values scatter about the glass's.", "atoms_in_the_cell": {"As": 34, "Te": 64}, "structure": {"method": "A learned potential's quench, last relaxed in r²SCAN+rVV10 by our DFT code.", "cubic_cell_side_angstrom": 14.757, "positions_angstrom": {"As": [[6.76, 0.06, 10.09], [5.6, 1.82, 4.4], [6.38, 14.47, 12.58], [0.25, 11.63, 3.89], [1.02, 8.05, 7.0], [9.56, 11.06, 3.08], [2.3, 6.7, 5.31], [5.16, 11.72, 7.62], [3.5, 5.5, 8.75], [7.7, 10.02, 1.84], [8.05, 6.35, 11.34], [2.06, 14.65, 4.97], [11.23, 2.91, 4.79], [13.78, 2.24, 10.58], [14.45, 14.63, 14.23], [1.02, 13.57, 9.01], [6.76, 6.53, 0.6], [11.31, 6.3, 3.0], [8.72, 0.5, 12.84], [8.62, 2.93, 13.41], [13.69, 6.6, 3.68], [3.99, 0.82, 1.4], [12.44, 11.41, 7.24], [2.37, 7.69, 9.08], [14.22, 4.22, 3.04], [8.01, 9.03, 8.75], [2.68, 12.68, 13.27], [0.63, 6.72, 10.66], [11.78, 3.87, 2.55], [5.35, 3.37, 6.35], [7.68, 12.52, 9.68], [2.6, 5.42, 13.8], [9.05, 1.04, 10.43], [1.38, 12.46, 6.0]], "Te": [[14.4, 0.37, 2.08], [10.31, 8.9, 14.36], [11.23, 9.46, 10.33], [12.04, 5.29, 11.13], [10.77, 4.34, 8.91], [0.36, 4.05, 14.39], [5.47, 6.84, 11.87], [4.05, 1.45, 8.97], [7.21, 14.04, 2.56], [5.0, 2.53, 12.34], [1.65, 9.47, 3.31], [14.09, 14.34, 10.95], [13.98, 10.05, 8.97], [14.05, 6.09, 7.41], [11.54, 9.66, 2.05], [8.61, 9.05, 11.46], [2.11, 4.5, 6.74], [14.43, 11.05, 11.77], [4.57, 14.25, 5.3], [3.46, 6.29, 1.4], [1.87, 4.4, 10.58], [12.21, 2.01, 8.46], [11.88, 14.64, 13.85], [1.46, 1.14, 7.89], [13.05, 5.92, 14.47], [10.25, 6.17, 5.46], [7.28, 11.43, 5.76], [7.5, 0.14, 6.97], [7.28, 11.95, 12.19], [4.69, 7.38, 6.17], [9.22, 6.31, 14.44], [10.94, 0.45, 3.82], [3.55, 13.42, 10.03], [11.76, 7.75, 7.24], [8.51, 8.86, 5.71], [9.23, 12.79, 1.1], [13.43, 13.77, 6.73], [10.27, 13.31, 9.64], [7.71, 6.42, 8.67], [9.12, 1.43, 1.91], [3.52, 2.76, 3.11], [3.65, 9.14, 1.02], [3.37, 10.64, 5.99], [7.59, 3.47, 11.03], [2.73, 1.58, 14.03], [2.07, 13.81, 2.25], [10.21, 14.14, 6.85], [7.35, 7.68, 2.95], [14.42, 7.73, 1.41], [11.58, 11.4, 12.35], [5.84, 5.34, 4.62], [0.32, 12.01, 14.5], [7.81, 2.89, 7.24], [5.85, 11.32, 3.29], [2.8, 10.86, 11.37], [13.82, 2.91, 5.31], [5.44, 9.53, 9.05], [11.94, 2.58, 12.45], [4.52, 12.11, 0.21], [8.24, 3.77, 3.11], [1.77, 7.71, 12.87], [6.37, 3.0, 0.04], [13.19, 10.1, 5.06], [6.03, 8.64, 13.92]]}}, "density": {"method": "The volume that VASP's r²SCAN+rVV10 gave after the learned potential's quench.", "known_error": "It was about 4% under the measured density in 32 chalcogenide glasses and films.", "g_per_cm3": 5.54}, "thermal_conductivity": {"method": "Calculated by the harmonic theory of Allen and Feldman, in r²SCAN+rVV10 without spin, by our plane-wave PAW DFT code. That relaxed the cell's atoms again at its volume, to 0.003 eV/Å, and found its force constants by perturbation theory, at 300 eV and Γ. They were interpolated to 4×4×4 wavevectors. The long-ranged forces of the Born charges are left out in this cell, where the filled and empty levels at that k-point, which may be a defect's, lie within 0.5 eV, and the levels there are smeared by 0.05 eV. A mode's diffusivity sums its couplings to the others by the heat flux, and we gave that sum's delta function a Gaussian's standard deviation of 0.29 meV, which is four spacings of the lower half of the modes. The modes have Bose–Einstein statistics, and the structure is frozen at every temperature. Anharmonicity, the long free paths of sound waves, any electrons' heat and a film's interfaces are left out.", "known_error": "It usually reads low, and it failed its check on changes. For about 35 chalcogenide glasses and films at room temperature, it gave a median of about 0.75 of the measured value, and 0.6 to 1.15 for eight in ten. Most bulk selenides read about 0.7, as did Ge₂Sb₂Te₅, the best-measured film, while one laboratory's films and two Te-rich glasses mostly read high. It followed the changes among bulk Ge–Ga–Se glasses, but among like tellurides it did worse than assuming none. Other temperatures are unchecked, and many such glasses soften or crystallise below 600 K.", "at_300_k_w_per_m_k": 0.142, "along_x_y_and_z_at_300_k_w_per_m_k": [0.138, 0.142, 0.145], "by_temperature_w_per_m_k": {"100 K": 0.134, "150 K": 0.139, "200 K": 0.14, "250 K": 0.141, "300 K": 0.142, "400 K": 0.142, "500 K": 0.142, "600 K": 0.143}}, "run_times": ["r²SCAN+rVV10 relaxation, perturbation theory and Allen–Feldman sums in our DFT code (98 atoms): 1,214 s on 16 vCPUs (AMD EPYC)."]}